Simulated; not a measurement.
{"formula": "DyCrO3", "space_group": "Pnma", "property": "electric field gradients and quadrupole couplings", "method": {"name": "r²SCAN+U (U = 1 eV on Cr)", "program": "our DFT code", "known_error": "In our tests on 74 crystals, none a known magnet or with a U, 83 quadrupole couplings lay typically 10% from the measured ones, but small ones can be far off, and in four salts with nearly degenerate d orbitals Fe's Mössbauer splittings were mostly 1.6 to 3 times too large."}, "notes": ["The gradients are for atoms at rest. Vzz is the tensor's principal value of largest size. A coupling is the size of eQVzz/h, for the isotope's tabulated quadrupole moment Q (Stone, IAEA, INDC(NDS)-0833, 2021). A site's number counts its element's sites in the structure's order.", "The gradients are those of the magnetic state, whose order, uneven filling of the orbitals or slight distortion can give a site a gradient or an asymmetry that the structure's symmetry forbids. Where it makes a site's atoms differ, the largest is given. An NQR line leaves out the hyperfine field of that order, which would split it.", "Any hyperfine field from the 4f moments of Dy is left out.", "The remaining notes are on the crystal's structure and ground state.", "Dy is calculated as trivalent, with its 4f electrons held in the core, so their moment and levels are left out. Its PAW file is pslibrary's, regenerated with an added f projector that was set by agreement with VASP.", "In our tests on oxides, the gap in r²SCAN with a U missed measured ones by 0.5 eV on average, and was about as often too wide as too narrow.", "r²SCAN+U can choose the wrong magnetic order, or give one to a crystal that really has none."], "caution": "The crystal's structure or ground state is in some doubt; see the notes after the results.", "structure": {"cell": {"a": 5.53, "b": 7.538, "c": 5.234}, "sites": [["Dy", "4c", 0.068, 0.25, 0.4815], ["Cr", "4a", 0, 0, 0], ["O", "4c", 0.4645, 0.25, 0.6069], ["O", "8d", 0.1983, 0.5546, 0.6935]], "relaxed_in": "r²SCAN+U (U = 1 eV on Cr)", "starting_structure": "a measured one from the Crystallography Open Database"}, "values": {"sites": {"Dy": {"Vzz_1e21_V_per_m2": null}, "Cr": {"Vzz_1e21_V_per_m2": 0.87, "asymmetry": 0.68, "isotope": "53Cr", "quadrupole_coupling_size_MHz": 3.16, "highest_NQR_line_MHz": 1.7}, "O1": {"Vzz_1e21_V_per_m2": 4.8, "asymmetry": 0.25, "Vzz_axis": "along b", "isotope": "17O", "quadrupole_coupling_size_MHz": 2.97, "highest_NQR_line_MHz": 0.88}, "O2": {"Vzz_1e21_V_per_m2": 4.83, "asymmetry": 0.45, "Vzz_axis": "at 19° to its shortest bond (to Cr)", "isotope": "17O", "quadrupole_coupling_size_MHz": 2.99, "highest_NQR_line_MHz": 0.864}}}, "ground_state": {"method": "r²SCAN+U", "program": "our DFT code", "energy_above_hull_meV_per_atom": 0, "magnetic_order_without_4f_moments": "antiferromagnetic"}, "notes_on_the_results": {"notes": ["In 10²¹ V/m², Vzz comes out as −15.2 (asymmetry 0.29) at Dy. That isn't given as a value, since the 4f electrons are frozen as a round shell, which leaves out their own gradient.", "By Löwdin's projections, O1's p orbital along the axis of Vzz holds 1.61 electrons, and the two across it 1.71 each on average; O2's p orbital along the axis of Vzz holds 1.61 electrons, and the two across it 1.71 each on average. These counts move charge from anions to cations, so they compare only between sites with like neighbours, and to about 0.03 electron. In our tests an imbalance of under 0.2 electron followed the gradient poorly.", "The remaining notes are on the crystal's structure and ground state.", "Learned potentials relaxed some other structures of this formula and put them higher, and DFT didn't calculate them, so one may still be lower."]}, "run_times": {"this_property": ["Our DFT code, r²SCAN+U single point with electric field gradients (20 atoms, 200 k-points, spin-polarised): 26 s on 16 vCPUs (AMD EPYC).", "Our DFT code, r²SCAN+U single point (20 atoms, 200 k-points, spin-polarised): 37 s on 16 vCPUs (AMD EPYC).", "Together these used 17 vCPU-minutes."]}}